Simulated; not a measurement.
{"material": "amorphous As₄₃Se₅₇", "family": "infrared chalcogenide glasses", "design": {"base": "As", "second": "Se", "second_percent": 57, "third": null, "third_percent": 0, "fourth": null, "fourth_percent": 0}, "nominal_atomic_percent": {"As": 43.0, "Se": 57.0}, "method": "One cell of this glass, which learned potentials quenched from the melt and DFT then relaxed. One cell's values scatter about the glass's. The melts were cooled under a load, which was chosen to bring six trial glasses near their measured densities. So fast a quench leaves more disorder than a real glass has, and the composition may really crystallise or unmix. VASP then calculated the cells in r²SCAN+rVV10 at one k-point, without spin. A cell counts as relaxed if no force is over 0.15 eV/Å. A learned potential proposes how the ions follow a strain or a field, and directions in which it slides are pinned. That can leave one cell's modulus a fifth too high. The moduli are Voigt's averages, an upper bound. Neighbours are counted within 0.4 Å of the sum of their covalent radii but not across four-membered rings, and their means are over the atoms. The mean bond length averages each kind of bond's median. The formation energy is from the elements' crystals and molecules, whose runs had their own cutoff and k-meshes, with no correction. The electrons' responses are plain r²SCAN's. The spectrum is of independent electrons on a finer mesh, with the empty bands raised by HSE06's shift. Tauc's line is fitted where α is 100,000 to 400,000 per cm. The index is at 1550 nm, from that spectrum alone. The index leaves out the defects' absorption, below the Tauc gap or under 0.25 eV in r²SCAN. A nearly gapless cell's index can be a fifth from the others'.", "check_against_measurements": {"summary": "Against measurements on chalcogenide films and glasses, this method's mean error, and its root-mean-square error in a change, were: density 3% low and 4% (32 cases, and 1 with no value); Young's modulus 14% low and 20% (32 cases); index 7% high and 11% (18 cases); dielectric constant κ 4% high and 24% (8 cases, and 2 with no value); Tauc gap 22% low and 29% (27 cases). Over amorphous materials of all sorts, they were 1% high and 2% for 50 bond lengths, and 1% high and 13% for 53 coordination numbers. Between like materials the Tauc gap did no better than predicting no change. There were too few cases to judge dielectric constant κ. No formation energy or thermal conductivity was compared.", "properties": {"density": {"bar": "met", "least_change_taken_as_resolved": "10%"}, "Young's modulus": {"bar": "missed, with an error in a change of 20%, against a bar of 13% and 44% for predicting no change", "least_change_taken_as_resolved": "22%"}, "refractive index": {"bar": "missed, with an error in a change of 11%, against a bar of 3.5% and 22% for predicting no change", "least_change_taken_as_resolved": "13%"}, "mean bond length": {"bar": "missed, with an error in a change of 2.7% among films, against a bar of 2% and 22% for predicting no change", "least_change_taken_as_resolved": "4%"}, "mean coordination number": {"bar": "missed, with an error in a change of 13% (15% among films), against a bar of 10% and 69% for predicting no change", "least_change_taken_as_resolved": "17%"}}, "failed": {"Tauc gap, between like materials": "an error in a change of 29%, against a bar of 9% and 24% for predicting no change"}}, "atoms_in_the_cell": {"As": 42, "Se": 56}, "density_g_per_cm3": 4.393, "youngs_modulus_gpa": 14.826, "mean_coordination": 2.429, "mean_bond_length_angstrom": 2.43, "formation_energy_ev_per_atom": -0.031, "refractive_index": 2.847, "tauc_gap_ev": 1.566, "bulk_modulus_gpa": 12.539, "shear_modulus_gpa": 5.69, "hse06_gap_between_levels_at_gamma_ev": 1.801, "failures": ["It gave no response to a field. Its Born charges missed their sum rule by over 0.1 e an atom, as a stalled run's can, and it is left out."], "structure_from_the_learned_potential": {"cubic_cell_side_angstrom": 14.221, "positions_angstrom": {"As": [[0.876, 13.571, 4.538], [9.934, 3.466, 13.495], [2.509, 13.387, 1.869], [7.6, 14.014, 0.999], [3.702, 9.435, 5.509], [12.743, 4.91, 5.97], [8.562, 12.693, 5.901], [12.466, 13.693, 2.515], [1.434, 1.319, 10.951], [7.814, 11.872, 9.151], [11.081, 11.096, 8.57], [1.792, 5.93, 12.211], [13.04, 9.899, 13.486], [0.653, 4.585, 8.967], [6.472, 1.682, 6.286], [12.161, 2.307, 10.806], [1.6, 6.277, 3.552], [1.75, 11.263, 13.149], [1.531, 8.368, 11.768], [6.805, 4.18, 11.995], [6.336, 9.047, 9.687], [2.439, 7.574, 8.301], [8.464, 6.568, 9.565], [10.369, 0.371, 3.594], [3.343, 0.167, 6.526], [9.958, 2.828, 6.942], [2.483, 2.69, 4.389], [6.458, 7.601, 4.13], [7.667, 5.832, 1.011], [13.04, 8.772, 9.931], [4.68, 1.536, 13.584], [10.931, 12.339, 1.045], [4.902, 3.264, 1.25], [8.859, 2.565, 9.196], [13.299, 1.757, 4.472], [2.278, 8.681, 3.634], [2.656, 6.246, 1.245], [7.024, 11.137, 2.846], [12.839, 7.72, 2.507], [9.974, 8.005, 3.523], [4.421, 14.155, 9.655], [12.496, 1.248, 13.089]], "Se": [[0.659, 1.083, 13.245], [4.313, 1.741, 3.103], [11.694, 8.661, 11.923], [6.074, 5.577, 2.863], [6.882, 0.664, 13.098], [10.346, 0.877, 10.106], [9.895, 0.225, 0.322], [3.195, 4.983, 4.798], [10.738, 5.053, 7.359], [13.63, 2.781, 6.635], [2.929, 9.188, 13.524], [14.047, 6.295, 7.447], [7.402, 0.825, 8.352], [2.653, 3.894, 0.755], [13.97, 5.319, 11.105], [12.128, 12.131, 13.176], [7.631, 9.883, 7.784], [11.176, 8.68, 8.365], [0.569, 2.899, 2.934], [3.546, 1.78, 8.357], [1.308, 9.446, 5.693], [2.23, 13.315, 10.387], [4.411, 7.618, 6.927], [4.724, 2.983, 11.669], [10.617, 13.905, 5.923], [6.161, 11.193, 10.801], [6.469, 5.19, 9.846], [4.508, 12.452, 0.98], [2.939, 12.383, 4.014], [0.55, 6.334, 0.072], [10.297, 5.446, 10.677], [9.17, 11.255, 3.994], [9.741, 11.429, 10.52], [4.6, 12.697, 7.741], [6.92, 8.844, 2.124], [10.062, 5.83, 13.012], [13.279, 11.166, 9.606], [7.654, 11.623, 0.573], [13.68, 0.822, 9.711], [7.039, 14.132, 4.706], [11.071, 6.065, 2.449], [1.109, 13.505, 6.914], [12.051, 8.435, 4.703], [2.927, 5.379, 9.19], [13.28, 12.063, 4.106], [7.93, 3.521, 5.828], [3.175, 8.97, 10.116], [11.21, 2.645, 3.719], [8.503, 3.571, 1.258], [3.637, 12.75, 12.996], [0.989, 11.614, 1.16], [5.884, 5.763, 13.57], [11.639, 9.403, 1.169], [8.577, 7.146, 5.244], [12.198, 3.316, 0.087], [8.062, 8.258, 11.172]]}}, "structure_relaxed_by_dft": {"cubic_cell_side_angstrom": 14.196, "positions_angstrom": {"As": [[0.81, 13.445, 4.594], [9.864, 3.49, 13.438], [2.521, 13.377, 1.88], [7.552, 13.949, 0.892], [3.664, 9.375, 5.51], [12.76, 4.951, 6.002], [8.46, 12.773, 5.863], [12.439, 13.688, 2.491], [1.377, 1.304, 10.806], [8.028, 11.955, 9.195], [11.252, 11.182, 8.808], [1.79, 5.954, 12.236], [13.058, 9.834, 13.525], [0.617, 4.58, 8.978], [6.411, 1.834, 6.136], [12.073, 2.229, 10.745], [1.515, 6.122, 3.66], [1.708, 11.292, 13.114], [1.602, 8.403, 11.702], [6.7, 4.103, 11.889], [6.351, 9.207, 9.51], [2.581, 7.509, 8.34], [8.332, 6.568, 9.544], [10.326, 0.422, 3.562], [3.307, 0.061, 6.5], [9.934, 2.894, 6.914], [2.498, 2.613, 4.415], [6.458, 7.638, 4.08], [7.645, 5.773, 0.991], [13.13, 8.692, 10.022], [4.638, 1.525, 13.583], [10.909, 12.349, 1.008], [4.914, 3.256, 1.286], [8.748, 2.621, 9.109], [13.289, 1.753, 4.508], [2.044, 8.585, 3.771], [2.618, 6.25, 1.362], [7.007, 11.125, 2.75], [12.874, 7.655, 2.523], [9.962, 7.985, 3.499], [4.495, 14.126, 9.586], [12.46, 1.224, 13.061]], "Se": [[0.637, 1.108, 13.149], [4.301, 1.675, 3.09], [11.76, 8.491, 12.024], [6.014, 5.594, 2.852], [6.829, 0.676, 12.993], [10.229, 0.872, 9.983], [9.848, 0.228, 0.238], [3.222, 4.894, 4.82], [10.771, 5.092, 7.416], [13.624, 2.802, 6.653], [2.908, 9.233, 13.516], [14.089, 6.343, 7.453], [7.362, 0.869, 8.162], [2.674, 3.91, 0.775], [13.955, 5.209, 11.178], [12.13, 12.079, 13.146], [7.849, 10.006, 7.74], [11.271, 8.789, 8.445], [0.586, 2.894, 2.966], [3.544, 1.729, 8.269], [1.312, 9.402, 5.912], [2.275, 13.29, 10.313], [4.463, 7.496, 6.846], [4.592, 2.927, 11.63], [10.577, 13.924, 5.856], [6.192, 11.331, 10.689], [6.35, 5.166, 9.763], [4.482, 12.422, 0.951], [2.866, 12.272, 4.002], [0.535, 6.356, 0.104], [10.184, 5.506, 10.685], [9.108, 11.346, 3.949], [9.786, 11.398, 10.721], [4.672, 12.636, 7.697], [7.002, 8.811, 2.062], [9.928, 5.882, 13.015], [13.394, 11.112, 9.944], [7.653, 11.566, 0.457], [13.576, 0.739, 9.635], [6.955, 14.182, 4.616], [11.069, 6.073, 2.335], [1.118, 13.258, 6.964], [12.032, 8.352, 4.699], [2.907, 5.275, 9.257], [13.183, 11.979, 4.05], [7.951, 3.6, 5.696], [3.421, 8.832, 10.168], [11.238, 2.67, 3.694], [8.467, 3.527, 1.268], [3.592, 12.786, 12.945], [0.954, 11.648, 1.14], [5.845, 5.661, 13.537], [11.745, 9.504, 1.307], [8.561, 7.146, 5.218], [12.139, 3.36, 14.196], [7.841, 8.243, 11.154]]}}, "run_times": ["melt and quench on a learned NEP in LAMMPS, and an anneal on PET-MAD-S 1.6, 6 runs (98 to 102 atoms): 964 to 1,169 s each on 4 vCPUs (AMD EPYC).", "r²SCAN+rVV10 relaxation in VASP, 6 runs (98 to 102 atoms): 335 to 1,030 s each on 16 vCPUs (AMD EPYC).", "r²SCAN response to a field in VASP, 3 runs (98 to 102 atoms): 1,243 to 3,345 s each on 16 vCPUs (AMD EPYC, Intel Xeon).", "r²SCAN+rVV10 elastic constants in VASP, 6 runs (98 to 102 atoms): 790 to 1,430 s each on 16 vCPUs (AMD EPYC).", "HSE06 levels in VASP, 4 runs (98 to 102 atoms): 122 to 321 s each on 16 vCPUs (AMD EPYC, Intel Xeon).", "r²SCAN optical spectrum in VASP, 4 runs (98 to 102 atoms): 360 to 776 s each on 16 vCPUs (AMD EPYC, Intel Xeon).", "r²SCAN+rVV10 force constants in VASP, 2 runs (102 atoms): 478 to 684 s each on 16 vCPUs (AMD EPYC).", "r²SCAN response to a field in VASP, with no result: 205 s on 16 vCPUs (AMD EPYC)."]}